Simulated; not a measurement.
{"formula": "K4Nb6O17", "space_group": "Pnma", "property": "a calculation that gave no result", "of": "the optical frequencies, with the atoms that move in each", "method": {"name": "lattice dynamics at Γ, starting from the crystal as relaxed in LAK", "program": "VASP 6.6.1", "in_general": "The harmonic frequencies at the zone centre of the primitive cell are calculated in the ground state's own method and magnetic order, for a metal or an insulator. They leave out the longitudinal shift, anharmonicity and the rest of the zone, so they can't show that a crystal is stable. Against 15 or more crystals' measurements, r²SCAN's and HSE06's highest frequency was typically 2 or 3% off, more if soft. Our DFT code gives the force constants, or VASP the forces on displaced atoms, from which our own scripts take them. The scripts impose the crystal's symmetry and the acoustic sum rule, and find the modes."}, "notes": ["Its times may leave out other runs that it had begun."], "structure": {"cell": {"a": 32.989, "b": 7.835, "c": 6.558}, "sites": [["K", "4c", 0.0202, 0.25, 0.2197], ["K", "4c", 0.0845, 0.25, 0.6685], ["K", "4c", 0.2172, 0.25, 0.3501], ["K", "4c", 0.2806, 0.25, 0.8479], ["Nb", "4c", 0.4064, 0.25, 0.3592], ["Nb", "4c", 0.453, 0.25, 0.8184], ["Nb", "8d", 0.1259, 0.0067, 0.2393], ["Nb", "8d", 0.1758, 0.0017, 0.7955], ["O", "4c", 0.0052, 0.25, 0.6238], ["O", "4c", 0.1193, 0.25, 0.211], ["O", "4c", 0.1699, 0.25, 0.7735], ["O", "4c", 0.3424, 0.25, 0.2801], ["O", "4c", 0.3804, 0.25, 0.6983], ["O", "4c", 0.4314, 0.25, 0.1111], ["O", "4c", 0.4559, 0.25, 0.5162], ["O", "8d", 0.0676, 0.5124, 0.3115], ["O", "8d", 0.1083, 0.5137, 0.9105], ["O", "8d", 0.1497, 0.0053, 0.493], ["O", "8d", 0.1799, 0.5015, 0.0903], ["O", "8d", 0.2266, 0.5249, 0.7114]], "relaxed_in": "LAK", "starting_structure": "a measured one from the Crystallography Open Database"}, "notes_on_the_results": {"notes": ["It was stopped before it finished."]}, "run_times": {"this_calculation": ["VASP, LAK forces in one displaced cell for Γ phonons, 61 runs (108 atoms, 12 k-points): 83 min to 2.4 h each on 16 vCPUs, summing to 103 h."]}}